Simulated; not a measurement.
{"material": "amorphous La₀.₆Y₀.₄O₀.₉₁N₀.₃₉ on GaN", "family": "amorphous insulators on GaN and silicon carbide", "design": {"channel": "GaN", "host": "La", "guest": "Y", "share": 0.4, "nitrogen": 0.3}, "what": "one periodic stack of amorphous La₀.₆Y₀.₄O₀.₉₁N₀.₃₉ and GaN(0001), with two interfaces", "formula": "Ga120La26Y17H18N139O45", "method": "Quenched from the melt with the learned potential PET-MAD, and partly relaxed in r²SCAN with the channel's inner planes held. The barriers use this stack's line-up, HSE06 edges for the channel, and dielectric-dependent PBE0 edges for the vibrating glass. The channel is two mirrored halves, whose backs are capped with hydrogen and face each other across a gap.", "check_against_measurements": {"summary": "Barriers for holes were compared with 18 photoemission values from three groups, mostly of simple oxides on GaN. A change of insulator within one group's values was 0.63 eV off, against 1.03 eV for predicting no change, but among the metal oxides alone it was hardly better than predicting no change. Barriers for electrons failed the same check (1.6 eV off, no better than no change), and oxynitrides, the interface's own dipole and the other properties are unchecked.", "properties": {"barrier for holes": {"bar": "missed, with an error in a change of 0.63 eV, where 0.5 was allowed and predicting no change gives 1.03", "least_change_taken_as_resolved": "0.65 eV"}}, "failed": {"barrier for electrons": "an error in a change of 1.63 eV, against a bar of 0.50 and 1.60 for predicting no change"}}, "known_limit": "Against 12 measured cases on GaN and SiC, ten of this method's conduction edges were within about 0.8 eV, as often high as low. MgO's was about 3 eV too low, and that of an oxide of Al and Ti 1.5 eV too high. So a change in the barrier for electrons between insulators was no better than predicting none.", "caveats": ["By our own rule, a cell is partly crystallised if its cations' strongest Bragg peak is over half a perfect crystal's. Glassy ones have 0.15 to 0.4 of it, and some lie between.", "The hybrid's gaps of these glasses can miss those of real films by about 2 eV either way. Silica's is 9.9 eV against a measured 8.9 (Afanas'ev and Stesmans, 2000), and MgO's barriers on GaN are 2.3 eV for holes and 0.1 for electrons, against a measured 1.2 and 2.8 (Supardan and colleagues, 2019)."], "against_photoemission": "This very pair wasn't compared. In the check's La₂O₃ on GaN, the barrier for holes is 0.97 eV below one group's measured value. Nitrogen moves the valence edge, and this design may miss by another amount.", "quench_ps": 13.8, "partly_crystallised": false, "strongest_bragg_peak_of_the_cations": 0.302, "barriers_ev": {"electrons": 1.288, "holes": -1.344}, "r2scan_gap_at_one_k_point_ev": 0.255, "largest_force_left_ev_angstrom": 0.26, "structure_from_learned_potential": {"lattice_angstrom": [[9.567, 5.524, 0.0], [-9.567, 5.524, 0.0], [0.0, 0.0, 49.363]], "sites_fractional": [["Ga", 0.0148, 0.4982, 0.5685], ["Ga", 0.1679, 0.8319, 0.5683], ["Ga", 0.0053, 0.9983, 0.5698], ["Ga", 0.1848, 0.3314, 0.5678], ["Ga", 0.3323, 0.6703, 0.5585], ["Ga", 0.3352, 0.1867, 0.5675], ["Ga", 0.4808, 0.4804, 0.5668], ["Ga", 0.6505, 0.8223, 0.5697], ["Ga", 0.4971, 0.0076, 0.5725], ["Ga", 0.6723, 0.3342, 0.568], ["Ga", 0.8303, 0.6617, 0.5612], ["Ga", 0.8323, 0.1556, 0.5736], ["N", 0.1658, 0.6689, 0.553], ["N", 0.3309, 0.0086, 0.5573], ["N", 0.1603, 0.1592, 0.5532], ["N", 0.333, 0.5053, 0.5524], ["N", 0.498, 0.8406, 0.5551], ["N", 0.5095, 0.3338, 0.5529], ["N", 0.657, 0.6555, 0.5572], ["N", 0.8281, 0.9864, 0.558], ["N", 0.6704, 0.1645, 0.5571], ["N", 0.8442, 0.5002, 0.556], ["N", 0.9986, 0.8293, 0.5555], ["N", 0.0057, 0.3249, 0.5577], ["Ga", 0.164, 0.6668, 0.5138], ["Ga", 0.3342, 0.0021, 0.5168], ["Ga", 0.1657, 0.1652, 0.5147], ["Ga", 0.3325, 0.4985, 0.5133], ["Ga", 0.5025, 0.8377, 0.5149], ["Ga", 0.5013, 0.3324, 0.5144], ["Ga", 0.6638, 0.6657, 0.5153], ["Ga", 0.8336, 0.9996, 0.5172], ["Ga", 0.6675, 0.1656, 0.517], ["Ga", 0.8343, 0.4976, 0.5151], ["Ga", 0.002, 0.8356, 0.5152], ["Ga", 1.0, 0.3303, 0.5169], ["N", 0.0, 0.5, 0.5028], ["N", 0.1667, 0.8333, 0.5028], ["N", 0.0, 0.0, 0.5028], ["N", 0.1667, 0.3333, 0.5028], ["N", 0.3333, 0.6667, 0.5028], ["N", 0.3333, 0.1667, 0.5028], ["N", 0.5, 0.5, 0.5028], ["N", 0.6667, 0.8333, 0.5028], ["N", 0.5, 0.0, 0.5028], ["N", 0.6667, 0.3333, 0.5028], ["N", 0.8333, 0.6667, 0.5028], ["N", 0.8333, 0.1667, 0.5028], ["Ga", 0.0, 0.5, 0.4632], ["Ga", 0.1667, 0.8333, 0.4632], ["Ga", 0.0, 0.0, 0.4632], ["Ga", 0.1667, 0.3333, 0.4632], ["Ga", 0.3333, 0.6667, 0.4632], ["Ga", 0.3333, 0.1667, 0.4632], ["Ga", 0.5, 0.5, 0.4632], ["Ga", 0.6667, 0.8333, 0.4632], ["Ga", 0.5, 0.0, 0.4632], ["Ga", 0.6667, 0.3333, 0.4632], ["Ga", 0.8333, 0.6667, 0.4632], ["Ga", 0.8333, 0.1667, 0.4632], ["N", 0.1667, 0.6667, 0.4502], ["N", 0.3333, 1.0, 0.4502], ["N", 0.1667, 0.1667, 0.4502], ["N", 0.3333, 0.5, 0.4502], ["N", 0.5, 0.8333, 0.4502], ["N", 0.5, 0.3333, 0.4502], ["N", 0.6667, 0.6667, 0.4502], ["N", 0.8333, 1.0, 0.4502], ["N", 0.6667, 0.1667, 0.4502], ["N", 0.8333, 0.5, 0.4502], ["N", 0.0, 0.8333, 0.4502], ["N", 1.0, 0.3333, 0.4502], ["Ga", 0.1667, 0.6667, 0.4106], ["Ga", 0.3333, 1.0, 0.4106], ["Ga", 0.1667, 0.1667, 0.4106], ["Ga", 0.3333, 0.5, 0.4106], ["Ga", 0.5, 0.8333, 0.4106], ["Ga", 0.5, 0.3333, 0.4106], ["Ga", 0.6667, 0.6667, 0.4106], ["Ga", 0.8333, 1.0, 0.4106], ["Ga", 0.6667, 0.1667, 0.4106], ["Ga", 0.8333, 0.5, 0.4106], ["Ga", 0.0, 0.8333, 0.4106], ["Ga", 1.0, 0.3333, 0.4106], ["N", 0.0, 0.5, 0.3976], ["N", 0.1667, 0.8333, 0.3976], ["N", 0.0, 0.0, 0.3976], ["N", 0.1667, 0.3333, 0.3976], ["N", 0.3333, 0.6667, 0.3976], ["N", 0.3333, 0.1667, 0.3976], ["N", 0.5, 0.5, 0.3976], ["N", 0.6667, 0.8333, 0.3976], ["N", 0.5, 0.0, 0.3976], ["N", 0.6667, 0.3333, 0.3976], ["N", 0.8333, 0.6667, 0.3976], ["N", 0.8333, 0.1667, 0.3976], ["Ga", 0.0, 0.5, 0.3579], ["Ga", 0.1667, 0.8333, 0.3579], ["Ga", 0.0, 0.0, 0.3579], ["Ga", 0.1667, 0.3333, 0.3579], ["Ga", 0.3333, 0.6667, 0.3579], ["Ga", 0.3333, 0.1667, 0.3579], ["Ga", 0.5, 0.5, 0.3579], ["Ga", 0.6667, 0.8333, 0.3579], ["Ga", 0.5, 0.0, 0.3579], ["Ga", 0.6667, 0.3333, 0.3579], ["Ga", 0.8333, 0.6667, 0.3579], ["Ga", 0.8333, 0.1667, 0.3579], ["N", 0.1667, 0.6667, 0.345], ["N", 0.3333, 1.0, 0.345], ["N", 0.1667, 0.1667, 0.345], ["N", 0.3333, 0.5, 0.345], ["N", 0.5, 0.8333, 0.345], ["N", 0.5, 0.3333, 0.345], ["N", 0.6667, 0.6667, 0.345], ["N", 0.8333, 1.0, 0.345], ["N", 0.6667, 0.1667, 0.345], ["N", 0.8333, 0.5, 0.345], ["N", 0.0, 0.8333, 0.345], ["N", 1.0, 0.3333, 0.345], ["H", 0.3333, 1.0, 0.3243], ["H", 0.1667, 0.1667, 0.3243], ["H", 0.3333, 0.5, 0.3243], ["H", 0.5, 0.8333, 0.3243], ["H", 0.6667, 0.6667, 0.3243], ["H", 0.6667, 0.1667, 0.3243], ["H", 0.8333, 0.5, 0.3243], ["H", 0.0, 0.8333, 0.3243], ["H", 1.0, 0.3333, 0.3243], ["Ga", 0.0001, 0.5063, 0.9977], ["Ga", 0.1772, 0.8352, 0.9979], ["Ga", 0.0081, 0.9987, 0.9973], ["Ga", 0.1499, 0.3237, 0.9965], ["Ga", 0.3335, 0.664, 0.9972], ["Ga", 0.3349, 0.169, 0.0011], ["Ga", 0.4957, 0.498, 0.0106], ["Ga", 0.6686, 0.8454, 0.996], ["Ga", 0.5042, 0.0035, 0.9972], ["Ga", 0.6703, 0.3347, 0.0078], ["Ga", 0.8305, 0.6697, 0.998], ["Ga", 0.8397, 0.171, 0.0099], ["N", 0.1691, 0.6649, 0.0121], ["N", 0.3406, 0.0055, 0.0126], ["N", 0.1658, 0.1672, 0.0125], ["N", 0.3237, 0.4911, 0.0126], ["N", 0.4986, 0.8345, 0.0111], ["N", 0.5035, 0.3337, 0.0152], ["N", 0.6637, 0.6712, 0.0124], ["N", 0.8399, 0.0013, 0.0125], ["N", 0.6689, 0.1679, 0.0152], ["N", 0.8338, 0.5053, 0.0124], ["N", 0.0026, 0.83, 0.0113], ["N", 0.001, 0.3434, 0.0143], ["Ga", 0.1676, 0.6673, 0.0517], ["Ga", 0.334, 0.9996, 0.0521], ["Ga", 0.1656, 0.1667, 0.052], ["Ga", 0.328, 0.4993, 0.0531], ["Ga", 0.4994, 0.8331, 0.0512], ["Ga", 0.4987, 0.3309, 0.0553], ["Ga", 0.6699, 0.6708, 0.053], ["Ga", 0.8344, 0.9968, 0.0531], ["Ga", 0.6644, 0.1645, 0.055], ["Ga", 0.8366, 0.5034, 0.0531], ["Ga", 0.0018, 0.8336, 0.0515], ["Ga", 0.0034, 0.3378, 0.0537], ["N", 0.0, 0.5, 0.0656], ["N", 0.1667, 0.8333, 0.0656], ["N", 0.0, 0.0, 0.0656], ["N", 0.1667, 0.3333, 0.0656], ["N", 0.3333, 0.6667, 0.0656], ["N", 0.3333, 0.1667, 0.0656], ["N", 0.5, 0.5, 0.0656], ["N", 0.6667, 0.8333, 0.0656], ["N", 0.5, 0.0, 0.0656], ["N", 0.6667, 0.3333, 0.0656], ["N", 0.8333, 0.6667, 0.0656], ["N", 0.8333, 0.1667, 0.0656], ["Ga", 0.0, 0.5, 0.1052], ["Ga", 0.1667, 0.8333, 0.1052], ["Ga", 0.0, 0.0, 0.1052], ["Ga", 0.1667, 0.3333, 0.1052], ["Ga", 0.3333, 0.6667, 0.1052], ["Ga", 0.3333, 0.1667, 0.1052], ["Ga", 0.5, 0.5, 0.1052], ["Ga", 0.6667, 0.8333, 0.1052], ["Ga", 0.5, 0.0, 0.1052], ["Ga", 0.6667, 0.3333, 0.1052], ["Ga", 0.8333, 0.6667, 0.1052], ["Ga", 0.8333, 0.1667, 0.1052], ["N", 0.1667, 0.6667, 0.1182], ["N", 0.3333, 1.0, 0.1182], ["N", 0.1667, 0.1667, 0.1182], ["N", 0.3333, 0.5, 0.1182], ["N", 0.5, 0.8333, 0.1182], ["N", 0.5, 0.3333, 0.1182], ["N", 0.6667, 0.6667, 0.1182], ["N", 0.8333, 1.0, 0.1182], ["N", 0.6667, 0.1667, 0.1182], ["N", 0.8333, 0.5, 0.1182], ["N", 0.0, 0.8333, 0.1182], ["N", 1.0, 0.3333, 0.1182], ["Ga", 0.1667, 0.6667, 0.1578], ["Ga", 0.3333, 1.0, 0.1578], ["Ga", 0.1667, 0.1667, 0.1578], ["Ga", 0.3333, 0.5, 0.1578], ["Ga", 0.5, 0.8333, 0.1578], ["Ga", 0.5, 0.3333, 0.1578], ["Ga", 0.6667, 0.6667, 0.1578], ["Ga", 0.8333, 1.0, 0.1578], ["Ga", 0.6667, 0.1667, 0.1578], ["Ga", 0.8333, 0.5, 0.1578], ["Ga", 0.0, 0.8333, 0.1578], ["Ga", 1.0, 0.3333, 0.1578], ["N", 0.0, 0.5, 0.1708], ["N", 0.1667, 0.8333, 0.1708], ["N", 0.0, 0.0, 0.1708], ["N", 0.1667, 0.3333, 0.1708], ["N", 0.3333, 0.6667, 0.1708], ["N", 0.3333, 0.1667, 0.1708], ["N", 0.5, 0.5, 0.1708], ["N", 0.6667, 0.8333, 0.1708], ["N", 0.5, 0.0, 0.1708], ["N", 0.6667, 0.3333, 0.1708], ["N", 0.8333, 0.6667, 0.1708], ["N", 0.8333, 0.1667, 0.1708], ["Ga", 0.0, 0.5, 0.2105], ["Ga", 0.1667, 0.8333, 0.2105], ["Ga", 0.0, 0.0, 0.2105], ["Ga", 0.1667, 0.3333, 0.2105], ["Ga", 0.3333, 0.6667, 0.2105], ["Ga", 0.3333, 0.1667, 0.2105], ["Ga", 0.5, 0.5, 0.2105], ["Ga", 0.6667, 0.8333, 0.2105], ["Ga", 0.5, 0.0, 0.2105], ["Ga", 0.6667, 0.3333, 0.2105], ["Ga", 0.8333, 0.6667, 0.2105], ["Ga", 0.8333, 0.1667, 0.2105], ["N", 0.1667, 0.6667, 0.2234], ["N", 0.3333, 1.0, 0.2234], ["N", 0.1667, 0.1667, 0.2234], ["N", 0.3333, 0.5, 0.2234], ["N", 0.5, 0.8333, 0.2234], ["N", 0.5, 0.3333, 0.2234], ["N", 0.6667, 0.6667, 0.2234], ["N", 0.8333, 1.0, 0.2234], ["N", 0.6667, 0.1667, 0.2234], ["N", 0.8333, 0.5, 0.2234], ["N", 0.0, 0.8333, 0.2234], ["N", 1.0, 0.3333, 0.2234], ["H", 0.3333, 1.0, 0.2441], ["H", 0.1667, 0.1667, 0.2441], ["H", 0.3333, 0.5, 0.2441], ["H", 0.5, 0.8333, 0.2441], ["H", 0.6667, 0.6667, 0.2441], ["H", 0.6667, 0.1667, 0.2441], ["H", 0.8333, 0.5, 0.2441], ["H", 0.0, 0.8333, 0.2441], ["H", 1.0, 0.3333, 0.2441], ["N", 0.3397, 0.8437, 0.8318], ["La", 0.2552, 0.0092, 0.629], ["N", 0.7541, 0.2665, 0.9207], ["La", 0.5694, 0.013, 0.8143], ["O", 0.3443, 0.0479, 0.7126], ["N", 0.2637, 0.0703, 0.9086], ["O", 0.2731, 0.6633, 0.7285], ["La", 0.1079, 0.1171, 0.7466], ["N", 0.9084, 0.3404, 0.7344], ["Y", 0.1662, 0.8518, 0.9248], ["N", 0.4212, 0.8132, 0.6702], ["O", 0.9505, 0.7526, 0.9096], ["O", 0.328, 0.1963, 0.7747], ["O", 0.1662, 0.8032, 0.6049], ["La", 0.9715, 0.6246, 0.6325], ["N", 0.0812, 0.5435, 0.8057], ["N", 0.1139, 0.2097, 0.8354], ["O", 0.5828, 0.0577, 0.8674], ["La", 0.7191, 0.4454, 0.8199], ["Y", 0.6296, 0.9403, 0.6919], ["O", 0.5849, 0.0738, 0.964], ["O", 0.6441, 0.1825, 0.7781], ["N", 0.6913, 0.8626, 0.9587], ["La", 0.5465, 0.4446, 0.6287], ["O", 0.4704, 0.2162, 0.6448], ["O", 0.7804, 0.6749, 0.8273], ["La", 0.5034, 0.177, 0.9327], ["O", 0.8709, 0.6944, 0.7272], ["Y", 0.4745, 0.7931, 0.7539], ["Y", 0.7995, 0.1287, 0.9458], ["O", 0.9852, 0.5128, 0.9607], ["N", 0.0104, 0.2121, 0.7797], ["Y", 0.7877, 0.7905, 0.7555], ["O", 0.3699, 0.221, 0.9657], ["O", 0.8332, 0.9178, 0.8596], ["O", 0.0451, 0.9993, 0.6066], ["Y", 0.7973, 0.1266, 0.7565], ["Y", 0.4684, 0.4528, 0.7525], ["La", 0.3332, 0.5257, 0.6965], ["N", 0.5695, 0.6699, 0.7275], ["O", 0.6777, 0.3657, 0.6046], ["Y", 0.2029, 0.1906, 0.9403], ["O", 0.8653, 0.995, 0.7339], ["La", 0.5242, 0.257, 0.6908], ["O", 0.0426, 0.9889, 0.9602], ["O", 0.3705, 0.9032, 0.775], ["O", 0.5102, 0.4688, 0.6739], ["La", 0.0585, 0.179, 0.88], ["La", 0.4914, 0.4678, 0.8831], ["O", 0.2435, 0.7728, 0.8914], ["Y", 0.8961, 0.7459, 0.8651], ["La", 0.9542, 0.9788, 0.8163], ["O", 0.1288, 0.8242, 0.6592], ["La", 0.7952, 0.4694, 0.7443], ["O", 0.7732, 0.4845, 0.8692], ["Y", 0.3012, 0.3002, 0.8099], ["N", 0.3372, 0.3404, 0.5937], ["O", 0.3419, 0.6136, 0.9613], ["La", 0.8153, 0.9015, 0.6274], ["O", 0.761, 0.8741, 0.6705], ["N", 0.8332, 0.1371, 0.6116], ["La", 0.3089, 0.9809, 0.8644], ["O", 0.6787, 0.554, 0.7769], ["Y", 0.9868, 0.3222, 0.8212], ["O", 0.0047, 0.9022, 0.7764], ["Y", 0.8594, 0.8617, 0.9345], ["O", 0.7907, 0.6557, 0.9614], ["N", 0.5669, 0.4182, 0.9243], ["O", 0.6548, 0.7021, 0.9075], ["Y", 0.4528, 0.1067, 0.7547], ["O", 0.778, 0.6562, 0.6348], ["La", 0.5718, 0.6616, 0.8156], ["N", 0.4749, 0.6592, 0.8591], ["O", 0.6897, 0.1505, 0.6754], ["O", 0.246, 0.3637, 0.9072], ["O", 0.0817, 0.5208, 0.6037], ["N", 0.6569, 0.8751, 0.7877], ["La", 0.0468, 0.3302, 0.6284], ["N", 0.2581, 0.3659, 0.7307], ["La", 0.8098, 0.5086, 0.927], ["Y", 0.8903, 0.3405, 0.689], ["O", 0.1076, 0.4022, 0.6718], ["O", 0.5583, 0.3271, 0.7354], ["O", 0.767, 0.2585, 0.8288], ["O", 0.991, 0.3399, 0.8683], ["O", 0.4941, 0.389, 0.8348], ["La", 0.1325, 0.4514, 0.7593], ["N", 0.0741, 0.2834, 0.9605], ["O", 0.8825, 0.3888, 0.6442], ["O", 0.8645, 0.0421, 0.9124], ["O", 0.3718, 0.5014, 0.7882], ["N", 0.4743, 0.0006, 0.6104], ["La", 0.1485, 0.4847, 0.9355], ["O", 0.7671, 0.448, 0.6943], ["N", 0.0878, 0.8851, 0.8406], ["O", 0.5754, 0.9875, 0.7317], ["La", 0.5522, 0.6075, 0.9489], ["Y", 0.6722, 0.1923, 0.6304], ["La", 0.1537, 0.7917, 0.8004], ["O", 0.5898, 0.7761, 0.6059], ["La", 0.7309, 0.6609, 0.6905], ["O", 0.237, 0.8426, 0.9635], ["Y", 0.7692, 0.2763, 0.875], ["La", 0.6345, 0.8735, 0.883], ["Y", 0.4143, 0.7974, 0.6261], ["La", 0.2486, 0.8223, 0.6987], ["La", 0.2493, 0.6369, 0.8542]]}, "structure_after_r2scan": {"lattice_angstrom": [[9.567, 5.524, 0.0], [-9.567, 5.524, 0.0], [0.0, 0.0, 49.363]], "sites_fractional": [["Ga", 0.0172, 0.5014, 0.5694], ["Ga", 0.1656, 0.8342, 0.5683], ["Ga", 0.0066, 0.0024, 0.57], ["Ga", 0.1861, 0.3337, 0.5684], ["Ga", 0.3314, 0.6714, 0.5607], ["Ga", 0.3359, 0.1892, 0.5678], ["Ga", 0.4811, 0.4822, 0.5671], ["Ga", 0.6505, 0.8233, 0.57], ["Ga", 0.4961, 0.0074, 0.5733], ["Ga", 0.6724, 0.3343, 0.5685], ["Ga", 0.8316, 0.6631, 0.5628], ["Ga", 0.8316, 0.1571, 0.5742], ["N", 0.1666, 0.6716, 0.5532], ["N", 0.3308, 0.0099, 0.5573], ["N", 0.1621, 0.1626, 0.5532], ["N", 0.3334, 0.5078, 0.5526], ["N", 0.4977, 0.8407, 0.5553], ["N", 0.5103, 0.3357, 0.553], ["N", 0.658, 0.6568, 0.5572], ["N", 0.8281, 0.9881, 0.5579], ["N", 0.6696, 0.1649, 0.5571], ["N", 0.8451, 0.5015, 0.5563], ["N", 0.997, 0.832, 0.5552], ["N", 0.0067, 0.3274, 0.5579], ["Ga", 0.1648, 0.6671, 0.5144], ["Ga", 0.3343, 0.0025, 0.5172], ["Ga", 0.1659, 0.1657, 0.5149], ["Ga", 0.3325, 0.4994, 0.5139], ["Ga", 0.5017, 0.8372, 0.5155], ["Ga", 0.5013, 0.3325, 0.5148], ["Ga", 0.6642, 0.6658, 0.5159], ["Ga", 0.8334, 0.9996, 0.5177], ["Ga", 0.6672, 0.1654, 0.5175], ["Ga", 0.8347, 0.4982, 0.5158], ["Ga", 0.0012, 0.8355, 0.5155], ["Ga", 0.0002, 0.3305, 0.5175], ["N", 0.0, 0.5, 0.5028], ["N", 0.1667, 0.8333, 0.5028], ["N", 0.0, 0.0, 0.5028], ["N", 0.1667, 0.3333, 0.5028], ["N", 0.3333, 0.6667, 0.5028], ["N", 0.3333, 0.1667, 0.5028], ["N", 0.5, 0.5, 0.5028], ["N", 0.6667, 0.8333, 0.5028], ["N", 0.5, 0.0, 0.5028], ["N", 0.6667, 0.3333, 0.5028], ["N", 0.8333, 0.6667, 0.5028], ["N", 0.8333, 0.1667, 0.5028], ["Ga", 0.0, 0.5, 0.4632], ["Ga", 0.1667, 0.8333, 0.4632], ["Ga", 0.0, 0.0, 0.4632], ["Ga", 0.1667, 0.3333, 0.4632], ["Ga", 0.3333, 0.6667, 0.4632], ["Ga", 0.3333, 0.1667, 0.4632], ["Ga", 0.5, 0.5, 0.4632], ["Ga", 0.6667, 0.8333, 0.4632], ["Ga", 0.5, 0.0, 0.4632], ["Ga", 0.6667, 0.3333, 0.4632], ["Ga", 0.8333, 0.6667, 0.4632], ["Ga", 0.8333, 0.1667, 0.4632], ["N", 0.1667, 0.6667, 0.4502], ["N", 0.3333, 1.0, 0.4502], ["N", 0.1667, 0.1667, 0.4502], ["N", 0.3333, 0.5, 0.4502], ["N", 0.5, 0.8333, 0.4502], ["N", 0.5, 0.3333, 0.4502], ["N", 0.6667, 0.6667, 0.4502], ["N", 0.8333, 1.0, 0.4502], ["N", 0.6667, 0.1667, 0.4502], ["N", 0.8333, 0.5, 0.4502], ["N", 0.0, 0.8333, 0.4502], ["N", 1.0, 0.3333, 0.4502], ["Ga", 0.1667, 0.6667, 0.4106], ["Ga", 0.3333, 1.0, 0.4106], ["Ga", 0.1667, 0.1667, 0.4106], ["Ga", 0.3333, 0.5, 0.4106], ["Ga", 0.5, 0.8333, 0.4106], ["Ga", 0.5, 0.3333, 0.4106], ["Ga", 0.6667, 0.6667, 0.4106], ["Ga", 0.8333, 1.0, 0.4106], ["Ga", 0.6667, 0.1667, 0.4106], ["Ga", 0.8333, 0.5, 0.4106], ["Ga", 0.0, 0.8333, 0.4106], ["Ga", 1.0, 0.3333, 0.4106], ["N", 0.0, 0.5, 0.3976], ["N", 0.1667, 0.8333, 0.3976], ["N", 0.0, 0.0, 0.3976], ["N", 0.1667, 0.3333, 0.3976], ["N", 0.3333, 0.6667, 0.3976], ["N", 0.3333, 0.1667, 0.3976], ["N", 0.5, 0.5, 0.3976], ["N", 0.6667, 0.8333, 0.3976], ["N", 0.5, 0.0, 0.3976], ["N", 0.6667, 0.3333, 0.3976], ["N", 0.8333, 0.6667, 0.3976], ["N", 0.8333, 0.1667, 0.3976], ["Ga", 0.0, 0.5, 0.3579], ["Ga", 0.1667, 0.8333, 0.3579], ["Ga", 0.0, 0.0, 0.3579], ["Ga", 0.1667, 0.3333, 0.3579], ["Ga", 0.3333, 0.6667, 0.3579], ["Ga", 0.3333, 0.1667, 0.3579], ["Ga", 0.5, 0.5, 0.3579], ["Ga", 0.6667, 0.8333, 0.3579], ["Ga", 0.5, 0.0, 0.3579], ["Ga", 0.6667, 0.3333, 0.3579], ["Ga", 0.8333, 0.6667, 0.3579], ["Ga", 0.8333, 0.1667, 0.3579], ["N", 0.1667, 0.6667, 0.345], ["N", 0.3333, 1.0, 0.345], ["N", 0.1667, 0.1667, 0.345], ["N", 0.3333, 0.5, 0.345], ["N", 0.5, 0.8333, 0.345], ["N", 0.5, 0.3333, 0.345], ["N", 0.6667, 0.6667, 0.345], ["N", 0.8333, 1.0, 0.345], ["N", 0.6667, 0.1667, 0.345], ["N", 0.8333, 0.5, 0.345], ["N", 0.0, 0.8333, 0.345], ["N", 1.0, 0.3333, 0.345], ["H", 0.3333, 1.0, 0.3243], ["H", 0.1667, 0.1667, 0.3243], ["H", 0.3333, 0.5, 0.3243], ["H", 0.5, 0.8333, 0.3243], ["H", 0.6667, 0.6667, 0.3243], ["H", 0.6667, 0.1667, 0.3243], ["H", 0.8333, 0.5, 0.3243], ["H", 0.0, 0.8333, 0.3243], ["H", 1.0, 0.3333, 0.3243], ["Ga", 0.9994, 0.5098, 0.9993], ["Ga", 0.1763, 0.8368, 0.9981], ["Ga", 0.0, 0.9934, 0.9983], ["Ga", 0.1455, 0.323, 0.9987], ["Ga", 0.3275, 0.66, 0.9961], ["Ga", 0.334, 0.1687, 0.001], ["Ga", 0.4981, 0.4988, 0.0096], ["Ga", 0.6647, 0.841, 0.995], ["Ga", 0.5033, 0.0026, 0.9966], ["Ga", 0.6714, 0.3306, 0.0071], ["Ga", 0.8259, 0.6661, 0.9978], ["Ga", 0.8629, 0.1812, 0.0008], ["N", 0.1702, 0.6683, 0.0125], ["N", 0.3414, 0.0072, 0.0129], ["N", 0.1636, 0.1648, 0.0126], ["N", 0.325, 0.49, 0.0124], ["N", 0.4943, 0.8308, 0.0105], ["N", 0.5044, 0.3333, 0.0147], ["N", 0.6635, 0.6716, 0.013], ["N", 0.8364, 1.0, 0.0123], ["N", 0.6787, 0.1671, 0.0129], ["N", 0.8307, 0.5046, 0.0132], ["N", 0.0, 0.8267, 0.0117], ["N", 0.0049, 0.3515, 0.0161], ["Ga", 0.1677, 0.6671, 0.0516], ["Ga", 0.3345, 0.9998, 0.0519], ["Ga", 0.1651, 0.1661, 0.052], ["Ga", 0.3281, 0.4991, 0.0526], ["Ga", 0.4989, 0.8326, 0.0505], ["Ga", 0.4993, 0.3311, 0.0546], ["Ga", 0.6698, 0.6713, 0.0528], ["Ga", 0.8337, 0.9993, 0.0517], ["Ga", 0.6681, 0.1636, 0.0527], ["Ga", 0.8357, 0.5029, 0.0529], ["Ga", 0.0011, 0.8329, 0.0513], ["Ga", 0.0003, 0.3356, 0.0539], ["N", 0.0, 0.5, 0.0656], ["N", 0.1667, 0.8333, 0.0656], ["N", 0.0, 0.0, 0.0656], ["N", 0.1667, 0.3333, 0.0656], ["N", 0.3333, 0.6667, 0.0656], ["N", 0.3333, 0.1667, 0.0656], ["N", 0.5, 0.5, 0.0656], ["N", 0.6667, 0.8333, 0.0656], ["N", 0.5, 0.0, 0.0656], ["N", 0.6667, 0.3333, 0.0656], ["N", 0.8333, 0.6667, 0.0656], ["N", 0.8333, 0.1667, 0.0656], ["Ga", 0.0, 0.5, 0.1052], ["Ga", 0.1667, 0.8333, 0.1052], ["Ga", 0.0, 0.0, 0.1052], ["Ga", 0.1667, 0.3333, 0.1052], ["Ga", 0.3333, 0.6667, 0.1052], ["Ga", 0.3333, 0.1667, 0.1052], ["Ga", 0.5, 0.5, 0.1052], ["Ga", 0.6667, 0.8333, 0.1052], ["Ga", 0.5, 0.0, 0.1052], ["Ga", 0.6667, 0.3333, 0.1052], ["Ga", 0.8333, 0.6667, 0.1052], ["Ga", 0.8333, 0.1667, 0.1052], ["N", 0.1667, 0.6667, 0.1182], ["N", 0.3333, 1.0, 0.1182], ["N", 0.1667, 0.1667, 0.1182], ["N", 0.3333, 0.5, 0.1182], ["N", 0.5, 0.8333, 0.1182], ["N", 0.5, 0.3333, 0.1182], ["N", 0.6667, 0.6667, 0.1182], ["N", 0.8333, 1.0, 0.1182], ["N", 0.6667, 0.1667, 0.1182], ["N", 0.8333, 0.5, 0.1182], ["N", 0.0, 0.8333, 0.1182], ["N", 1.0, 0.3333, 0.1182], ["Ga", 0.1667, 0.6667, 0.1578], ["Ga", 0.3333, 1.0, 0.1578], ["Ga", 0.1667, 0.1667, 0.1578], ["Ga", 0.3333, 0.5, 0.1578], ["Ga", 0.5, 0.8333, 0.1578], ["Ga", 0.5, 0.3333, 0.1578], ["Ga", 0.6667, 0.6667, 0.1578], ["Ga", 0.8333, 1.0, 0.1578], ["Ga", 0.6667, 0.1667, 0.1578], ["Ga", 0.8333, 0.5, 0.1578], ["Ga", 0.0, 0.8333, 0.1578], ["Ga", 1.0, 0.3333, 0.1578], ["N", 0.0, 0.5, 0.1708], ["N", 0.1667, 0.8333, 0.1708], ["N", 0.0, 0.0, 0.1708], ["N", 0.1667, 0.3333, 0.1708], ["N", 0.3333, 0.6667, 0.1708], ["N", 0.3333, 0.1667, 0.1708], ["N", 0.5, 0.5, 0.1708], ["N", 0.6667, 0.8333, 0.1708], ["N", 0.5, 0.0, 0.1708], ["N", 0.6667, 0.3333, 0.1708], ["N", 0.8333, 0.6667, 0.1708], ["N", 0.8333, 0.1667, 0.1708], ["Ga", 0.0, 0.5, 0.2105], ["Ga", 0.1667, 0.8333, 0.2105], ["Ga", 0.0, 0.0, 0.2105], ["Ga", 0.1667, 0.3333, 0.2105], ["Ga", 0.3333, 0.6667, 0.2105], ["Ga", 0.3333, 0.1667, 0.2105], ["Ga", 0.5, 0.5, 0.2105], ["Ga", 0.6667, 0.8333, 0.2105], ["Ga", 0.5, 0.0, 0.2105], ["Ga", 0.6667, 0.3333, 0.2105], ["Ga", 0.8333, 0.6667, 0.2105], ["Ga", 0.8333, 0.1667, 0.2105], ["N", 0.1667, 0.6667, 0.2234], ["N", 0.3333, 1.0, 0.2234], ["N", 0.1667, 0.1667, 0.2234], ["N", 0.3333, 0.5, 0.2234], ["N", 0.5, 0.8333, 0.2234], ["N", 0.5, 0.3333, 0.2234], ["N", 0.6667, 0.6667, 0.2234], ["N", 0.8333, 1.0, 0.2234], ["N", 0.6667, 0.1667, 0.2234], ["N", 0.8333, 0.5, 0.2234], ["N", 0.0, 0.8333, 0.2234], ["N", 1.0, 0.3333, 0.2234], ["H", 0.3333, 1.0, 0.2441], ["H", 0.1667, 0.1667, 0.2441], ["H", 0.3333, 0.5, 0.2441], ["H", 0.5, 0.8333, 0.2441], ["H", 0.6667, 0.6667, 0.2441], ["H", 0.6667, 0.1667, 0.2441], ["H", 0.8333, 0.5, 0.2441], ["H", 0.0, 0.8333, 0.2441], ["H", 1.0, 0.3333, 0.2441], ["N", 0.3416, 0.8518, 0.8322], ["La", 0.2627, 0.0158, 0.6289], ["N", 0.764, 0.2717, 0.9215], ["La", 0.5695, 0.0265, 0.8147], ["O", 0.346, 0.085, 0.7136], ["N", 0.2491, 0.061, 0.9105], ["O", 0.2787, 0.689, 0.7291], ["La", 0.1188, 0.1495, 0.7453], ["N", 0.9157, 0.369, 0.7355], ["Y", 0.1628, 0.8411, 0.9246], ["N", 0.4545, 0.8268, 0.6709], ["O", 0.9496, 0.7497, 0.9092], ["O", 0.3303, 0.221, 0.7732], ["O", 0.1475, 0.8053, 0.6044], ["La", 0.9833, 0.6332, 0.6351], ["N", 0.0879, 0.5554, 0.8068], ["N", 0.1266, 0.2251, 0.8361], ["O", 0.5826, 0.0621, 0.8688], ["La", 0.7082, 0.4225, 0.8144], ["Y", 0.6659, 0.9634, 0.6961], ["O", 0.5677, 0.0687, 0.9626], ["O", 0.6485, 0.2189, 0.7793], ["N", 0.6702, 0.8463, 0.9574], ["La", 0.5507, 0.4486, 0.629], ["O", 0.4749, 0.222, 0.6458], ["O", 0.7339, 0.6209, 0.8357], ["La", 0.4899, 0.1769, 0.9314], ["O", 0.8738, 0.7246, 0.7257], ["Y", 0.4774, 0.8185, 0.7543], ["Y", 0.7726, 0.1025, 0.9437], ["O", 0.981, 0.5244, 0.9627], ["N", 0.017, 0.2342, 0.7793], ["Y", 0.7908, 0.8225, 0.7531], ["O", 0.3579, 0.2204, 0.9655], ["O", 0.8115, 0.901, 0.8533], ["O", 0.0494, 0.0141, 0.6065], ["Y", 0.8068, 0.1603, 0.7583], ["Y", 0.4772, 0.4791, 0.7528], ["La", 0.3438, 0.5511, 0.6967], ["N", 0.5766, 0.6997, 0.7265], ["O", 0.6753, 0.3616, 0.6048], ["Y", 0.1769, 0.1625, 0.9417], ["O", 0.8421, 0.0231, 0.7303], ["La", 0.5359, 0.2768, 0.6918], ["O", 0.0218, 0.9698, 0.9617], ["O", 0.3814, 0.9325, 0.7765], ["O", 0.5134, 0.4794, 0.6732], ["La", 0.0586, 0.1788, 0.8805], ["La", 0.549, 0.4837, 0.8757], ["O", 0.2495, 0.7813, 0.8906], ["Y", 0.893, 0.7485, 0.8647], ["La", 0.9692, 0.0046, 0.8148], ["O", 0.162, 0.8342, 0.6592], ["La", 0.8091, 0.5047, 0.7432], ["O", 0.7681, 0.4766, 0.8758], ["Y", 0.3137, 0.3169, 0.8105], ["N", 0.3392, 0.3436, 0.5942], ["O", 0.3053, 0.5823, 0.9615], ["La", 0.8202, 0.9072, 0.6274], ["O", 0.7936, 0.9001, 0.6707], ["N", 0.8321, 0.1402, 0.6119], ["La", 0.3054, 0.9887, 0.8639], ["O", 0.6921, 0.5897, 0.7767], ["Y", 0.9986, 0.3357, 0.8223], ["O", 0.0053, 0.9345, 0.7735], ["Y", 0.8439, 0.8444, 0.9346], ["O", 0.7696, 0.6417, 0.962], ["N", 0.5549, 0.4125, 0.922], ["O", 0.6637, 0.6991, 0.9052], ["Y", 0.4558, 0.132, 0.755], ["O", 0.7889, 0.6649, 0.6339], ["La", 0.5933, 0.6919, 0.8147], ["N", 0.4747, 0.6544, 0.8576], ["O", 0.7049, 0.1672, 0.6774], ["O", 0.1958, 0.3323, 0.9155], ["O", 0.0946, 0.5279, 0.6037], ["N", 0.6637, 0.9052, 0.7866], ["La", 0.0475, 0.3344, 0.6295], ["N", 0.2669, 0.3952, 0.7318], ["La", 0.801, 0.5055, 0.9266], ["Y", 0.9015, 0.3596, 0.6901], ["O", 0.1167, 0.4227, 0.6715], ["O", 0.571, 0.3574, 0.7356], ["O", 0.7772, 0.2633, 0.8293], ["O", 0.9963, 0.3449, 0.87], ["O", 0.4886, 0.3299, 0.8339], ["La", 0.1388, 0.4765, 0.76], ["N", 0.0005, 0.2369, 0.9676], ["O", 0.8854, 0.3929, 0.6439], ["O", 0.8561, 0.0253, 0.9108], ["O", 0.3913, 0.5218, 0.7901], ["N", 0.4713, 0.0005, 0.611], ["La", 0.0982, 0.4483, 0.936], ["O", 0.785, 0.4745, 0.693], ["N", 0.0798, 0.8853, 0.8395], ["O", 0.5493, 1.0, 0.7291], ["La", 0.5249, 0.5882, 0.9442], ["Y", 0.674, 0.1946, 0.6323], ["La", 0.1604, 0.8015, 0.801], ["O", 0.5904, 0.7757, 0.606], ["La", 0.736, 0.6761, 0.6893], ["O", 0.2382, 0.853, 0.9641], ["Y", 0.7713, 0.2765, 0.8758], ["La", 0.6284, 0.8685, 0.8811], ["Y", 0.422, 0.7994, 0.6285], ["La", 0.2964, 0.8643, 0.6996], ["La", 0.2548, 0.6423, 0.8542]]}, "definitions": "The barrier for holes is the channel's valence edge less the insulator's, and that for electrons is the insulator's conduction edge less the channel's. By our own rule, the glass's valence edge passes over one filled level for every 20 anions, which in oxides usually puts it 0.2 to 0.7 eV under the highest, and with nitrogen can put it further. Its conduction edge passes over up to as many empty levels that are spread over fewer than ten atoms.", "run_times": ["r²SCAN and HSE06 on the channel's crystal (4 atoms): 11 s on 16 vCPUs (Intel Xeon).", "melt, quench and vibrations of the glass with PET-MAD, 6 runs (92 atoms): 1,525 to 1,939 s each on 4 vCPUs (AMD EPYC).", "r²SCAN relaxation of the glass in the DFT code, 6 runs (92 atoms): 209 to 1,640 s each on 16 vCPUs (AMD EPYC, Intel Xeon).", "levels of the glass in the DFT code, once with HSE06 and twice with dielectric-dependent PBE0, 6 runs (92 atoms): 271 to 1,135 s each on 16 vCPUs (AMD EPYC, Intel Xeon).", "melt and quench of the insulator on the channel with PET-MAD, 10 runs (275 atoms): 902 to 1,723 s each on 16 vCPUs (AMD EPYC).", "r²SCAN relaxation of the stack in the DFT code, 10 runs (365 atoms): 651 to 1,930 s each on 16 vCPUs (AMD EPYC, Intel Xeon)."]}